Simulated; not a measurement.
{"formula": "Sr8Fe2Ru2O13", "space_group": "C2/m", "property": "Bader charges", "method": {"name": "r²SCAN+U (U = 2.5 eV on Fe), with Bader's analysis of the density", "program": "our DFT code", "known_error": "In our tests on over 100 crystals, our DFT code's and VASP's mean charges of an element differed by 0.01 e in the median, and by about 0.3 e at most, in perchlorates, where our DFT code's match a calculation with all the electrons."}, "notes": ["Sites are numbered by element in the order of the structure's list, and are given only where an element's atoms differ by 0.05 e or more.", "A Bader charge is not an oxidation state: in a salt it's usually smaller, and in an alloy it also counts how the atoms share the space.", "Our own script averages the atoms' charges, and gives any maximum of the density on a bond between two like atoms of a non-metal or metalloid to those atoms.", "The remaining notes are on the crystal's structure and ground state.", "r²SCAN+U can choose the wrong magnetic order, or give one to a crystal that really has none."], "caution": "The crystal's structure or ground state is in some doubt; see the notes after the results.", "values": {"mean_charges_e": {"Sr": 1.56, "Fe": 1.75, "Ru": 0.86, "O": -1.36}, "charges_of_unlike_sites_e": {"O1": -1.29, "O2": -1.18, "O3": -1.35, "O4": -1.28, "O5": -1.38, "O6": -1.44}, "mean_basin_volumes_Å3": {"Sr": 16.5, "Fe": 8.7, "Ru": 18.1, "O": 14.1}}, "structure": {"cell": {"a": 11.691, "b": 12.908, "c": 5.385, "beta": 114.85}, "sites": [["Sr", "8j", 0.1229, 0.347, 0.8687], ["Sr", "8j", 0.1262, 0.1456, 0.3725], ["Fe", "4i", 0.1243, 0, 0.8734], ["Ru", "4i", 0.3766, 0, 0.6308], ["O", "2a", 0, 0, 0], ["O", "2b", 0, 0.5, 0], ["O", "2c", 0, 0, 0.5], ["O", "4i", 0.2669, 0, 0.2491], ["O", "8j", 0.1235, 0.337, 0.3702], ["O", "8j", 0.1369, 0.1556, 0.8636]], "relaxed_in": "r²SCAN+U (U = 2.5 eV on Fe)", "starting_structure": "a calculated one from the Alexandria database"}, "ground_state": {"method": "r²SCAN+U", "program": "our DFT code", "energy_above_hull_meV_per_atom": 73, "magnetic_order": "antiferromagnetic"}, "notes_on_the_results": {"notes": ["The remaining notes are on the crystal's structure and ground state.", "Against the structure on which the magnetic orders were first compared, the lowest one's relaxation strains the crystal by up to 2.1% and shifts atoms by up to 0.06 Å.", "The crystal has moments on Ru, which has no U, and in our tests on such compounds the gap in r²SCAN+U was typically a third of HSE06's.", "The ground state leaves out spin–orbit coupling, which is strong on Ru, and can change or remove the moments, and with them the order and any gap."]}, "run_times": {"this_property": ["Our DFT code, r²SCAN+U single point with Bader charges (25 atoms, 105 k-points, spin-polarised): 85 s on 16 vCPUs (AMD EPYC)."]}}